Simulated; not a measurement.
{"formula": "Hf2SnB", "space_group": "R-3m", "property": "plasma frequency and Fermi velocity", "method": {"name": "r²SCAN", "program": "The DFT code and BoltzTraP2 26.3.1", "known_error": "In our tests on 28 metals, its plasma frequencies missed the measured ones by 13% in the median and were mostly too high, most of all in the magnets Fe and FeSn, at 1.7 and 2.6 times the measured."}, "notes": ["BoltzTraP2 interpolated the bands from 319 irreducible k-points. The sums over the Fermi surface are at 300 K, without spin–orbit coupling. The plasma frequency is Drude's, unscreened. All electrons are taken to have one mean free path λ, which isn't calculated. Correlations that make electrons heavier are left out."], "values": {"plasma_frequency_eV": 4.26, "rms_fermi_velocity_1e5_m_per_s": 7.45, "resistivity_times_mean_free_path_1e-16_ohm_m2": 20.6, "lowest_plasma_frequency_eV": 2.28, "highest_plasma_frequency_eV": 4.97, "resistivity_times_mean_free_path_along_best_axis_1e-16_ohm_m2": 15.5, "resistivity_times_mean_free_path_along_worst_axis_1e-16_ohm_m2": 61.6}, "structure": {"cell": {"a": 3.437, "c": 21.928}, "sites": [["Hf", "6c", 0, 0, 0.2237], ["Sn", "3a", 0, 0, 0], ["B", "3b", 0, 0, 0.5]], "relaxed_in": "r²SCAN", "starting_structure": "a calculated one from the Alexandria database"}, "ground_state": {"method": "r²SCAN", "program": "dft", "energy_above_hull_meV_per_atom": 110, "magnetic_order": "none"}, "notes_on_the_results": {"notes": ["The plasma frequency is 4.97 eV in the ab plane and 2.28 along c, with a root mean square of 4.26. On their own k-mesh, these sums have 0.23 states per eV and atom at the Fermi level.", "The resistivity times λ is 15.5 × 10⁻¹⁶ Ω m² in the ab plane and 61.6 along c, with a harmonic mean of 20.6."]}, "run_times": {"this_property": ["r²SCAN single point with band energies, 3 runs (4 atoms, 722 k-points): from 15 s (bands at 319 k-points) to 21 s (bands at 320 k-points) on 4 vCPUs (Intel Xeon), summing to 53 s.", "BoltzTraP2, band interpolation and Boltzmann transport, 2 runs (4 atoms, 3 bands): 8 s (132 irreducible k-points) and 9 s (319 irreducible k-points) on 4 vCPUs (AMD EPYC).", "Together these used 4.7 vCPU-minutes."]}}